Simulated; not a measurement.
{"formula": "SnSiS3", "space_group": "P2_1/c", "property": "Mössbauer parameters", "of": {"nucleus": "119Sn"}, "method": {"name": "r²SCAN+rVV10", "program": "dft", "known_error": "In our tests its isomer shifts missed 27 measured ones by 0.12 mm/s on average, and its splittings were typically a quarter off, and too large for tin(II)."}, "notes": ["The parameters are for atoms at rest. Velocities are for the γ ray of 23.87 keV. The splitting has the sign of eQVzz, for the excited level's tabulated quadrupole moment Q of −132 mb (Stone, IAEA, INDC(NDS)-0833, 2021).", "The isomer shift is against CaSnO₃ or SnO₂, from the density at the nucleus by a straight line that is fitted to the measured shifts of 27 sites. How well it ranks similar crystals hasn't been tested.", "Spin–orbit coupling is left out, which can move the gradients at and beside Sn. In our tests it moved some heavy elements' by next to nothing, and Bi's in Bi₂Se₃ by over half.", "The remaining notes are on the crystal's structure and ground state.", "The gap in r²SCAN+rVV10 is typically 20 to 30% too narrow, by our tests."], "values": {"sites": {"Sn": {"isomer_shift_mm_per_s": 3.67, "quadrupole_splitting_mm_per_s": 1.14, "Vzz_1e21_V_per_m2": -13.8, "asymmetry": 0.06, "Vzz_axis": "at 18° to its shortest bond (to S)"}}}, "structure": {"cell": {"a": 7.249, "b": 10.421, "c": 6.641, "beta": 105.9}, "sites": [["Sn", "4e", 0.134, 0.0671, 0.2861], ["Si", "4e", 0.3073, 0.7156, 0.4839], ["S", "4e", 0.0551, 0.6739, 0.9043], ["S", "4e", 0.2233, 0.5215, 0.4229], ["S", "4e", 0.4967, 0.7295, 0.7979]], "relaxed_in": "r²SCAN+rVV10", "starting_structure": "a calculated one from the Alexandria database"}, "ground_state": {"method": "r²SCAN+rVV10", "program": "dft", "energy_above_hull_meV_per_atom": 0, "magnetic_order": "none"}, "notes_on_the_results": {"notes": ["By Löwdin's projections, Sn's valence shell holds 1.88 s and 1.60 p electrons, of which the p orbital along the axis of Vzz holds 0.62 electrons, and the two across it 0.49 each on average. These counts move charge from anions to cations, so they compare only between sites with like neighbours, and to about 0.03 electron. In our tests an imbalance of under 0.2 electron followed the gradient poorly. In a few test crystals an s electron was worth about +3.6 mm/s of shift, and a p electron −0.4."]}, "run_times": {"this_property": ["r²SCAN+rVV10 single point with electric field gradients (20 atoms, 90 k-points): 13 s on 16 vCPUs (AMD EPYC).", "r²SCAN+rVV10 single point (20 atoms, 90 k-points): 16 s on 16 vCPUs (AMD EPYC).", "Together these used 7.7 vCPU-minutes."]}}